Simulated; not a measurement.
{"formula": "BaCeO2Cl", "space_group": "P4mm", "property": "effective masses", "method": {"name": "r²SCAN+U without spin–orbit coupling or phonons, as the bare bands' conductivity masses, averaged over each edge's carriers at 300 K", "program": "The DFT code and BoltzTraP2 26.3.1"}, "notes": ["A carrier's mass is the harmonic mean over directions.", "The distance to the next band is the least at one k-point, among the states within 0.1 eV of the edge.", "A density-of-states mass is that of one band with both spins which would hold as many carriers.", "The moments are held in their order, which a real crystal may have lost at 300 K. Another order, even of nearly the same energy, can halve or double a heavy mass.", "Values are capped at 50 mₑ. A heavier mass is only rough, and the interpolation's noise can make it far too light.", "These masses can depend strongly on the U, and with the same U two codes differed by a quarter in one of our tests. Real carriers in such a crystal may hop as small polarons, which are left out.", "The remaining notes are on the crystal's structure and ground state.", "In our tests on UO₂, CeO₂ and CeF₃, the gap in r²SCAN+U was about 1 to 3 eV too narrow (against the measured gaps in Chen and Kaltsoyannis, J. Phys. Chem. C 126, 11426, 2022; Lukens et al., Chemical Science, 2023; and Itoh et al., Journal of Luminescence, 2009).", "r²SCAN+U can choose the wrong magnetic order, or give one to a crystal that really has none."], "caution": "Some of these results are doubtful; see the notes after them.", "values": {"electron_mass_mₑ": 0.68, "electron_masses_by_direction_mₑ": {"in the ab plane": 0.67, "along c": 0.73}, "electron_density_of_states_mass_mₑ": 0.42, "effective_density_of_conduction_states_at_300_K_per_cm3": 6.8e+18, "conduction_bottom_at": "Γ", "distance_to_the_next_conduction_band_of_its_spin_eV": 1.17, "distance_to_the_conduction_bottom_of_the_other_spin_eV": 0.12, "hole_mass_mₑ": "over 50", "hole_masses_by_direction_mₑ": {"in the ab plane": 36, "along c": "over 50"}, "hole_density_of_states_mass_mₑ": 25, "effective_density_of_valence_states_at_300_K_per_cm3": 3.2e+21, "valence_top_at": "X", "distance_to_the_next_valence_band_of_its_spin_eV": 2.65, "distance_to_the_valence_top_of_the_other_spin_eV": 2.78}, "structure": {"cell": {"a": 4.338, "c": 6.689}, "sites": [["Ba", "1a", 0, 0, 0], ["Ce", "1b", 0.5, 0.5, 0.3333], ["O", "2c", 0.5, 0, 0.2168], ["Cl", "1b", 0.5, 0.5, 0.7736]], "relaxed_in": "r²SCAN+U (U = 1 eV on Ce)", "starting_structure": "a calculated one from the Alexandria database"}, "ground_state": {"method": "r²SCAN+U", "program": "dft", "energy_above_hull_meV_per_atom": 71, "magnetic_order": "ferromagnetic", "kind_of_order_is_decided_in_this_method": false}, "notes_on_the_results": {"notes": ["Holes, whose edge lies at X: 36.0 mₑ in the ab plane and 2800 along c, with a harmonic mean of 54. Their density-of-states mass, that of one band with both spins which would hold as many carriers as all their valleys do, is 25.2 mₑ. At the edge's own wavevector, the next band of its spin lies 3.30 eV lower. Among the states within 0.1 eV of the edge, that vertical distance falls to about 2.65 eV. The other spin's edge lies about 2.78 eV lower.", "The gap of these bands, 0.88 eV, is well under HSE06's, 2.39, so their edges may be other states than the real ones, or have other shapes.", "The conduction band may be cerium's 4f, which r²SCAN misplaces.", "The remaining notes are on the crystal's structure and ground state.", "The magnetic order is undecided, since the lowest states are too close to rank with confidence.", "The gap depends on the order: in r²SCAN+U and on the same k-points, another state, with opposed spins and no net moment, has a gap that is 0.07 eV wider."], "on_the_method": {"known_error": "We have no test on magnets or on bands as narrow as its holes', whose masses depend strongly on the functional and the U, and whose real carriers often hop as small polarons."}}, "run_times": {"this_property": ["r²SCAN+U single point with band energies, 3 runs (5 atoms, 288 k-points, spin-polarised): from 37 s (bands at 65 k-points) to 43 s (bands at 44 k-points) on 4 vCPUs (Intel Xeon), summing to 2.0 min.", "r²SCAN+U single point with band energies, 2 runs (5 atoms, 288 k-points, bands at 320 k-points, spin-polarised): 20 to 24 s each on 16 vCPUs (Intel Xeon).", "BoltzTraP2, band interpolation and Boltzmann transport (5 atoms, 3 bands, 119 irreducible k-points): 4 s on 4 vCPUs (AMD EPYC).", "Together these used 20 vCPU-minutes."]}}